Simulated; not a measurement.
{"formula": "Tl3Pb2SbS6", "space_group": "C2/m", "property": "orbital make-up of the electronic states", "method": {"name": "r²SCAN+rVV10, with Löwdin's projections of the states", "program": "our DFT code", "known_error": "In our tests on 61 crystals, our DFT code and VASP agreed within 0.05 eV on a centre and 1 point on a share nine times in ten, but another choice of orbitals often changes a share by 10 to 60% of itself, and typically moves a centre by 0.1 eV, or by 0.3 for an early metal's d and 0.7 for a metal's p."}, "notes": ["Our DFT code projects the states on free atoms' orbitals, made orthogonal by Löwdin's method, and our own script averages over energy, so counts and shares are approximate.", "A shell's centre is the mean energy of the middle 80% of its filled states, over all its element's atoms, and its marks are the means around their 10% and 90% points. Its count includes its share of the bonds, so a formally empty shell has one too.", "Energies are from the valence-band top, and states are counted down to −17 eV. A shell may have gaps between its marks, so its centre is a mean and needn't be a level. Weight in a distant band can pull a mark far out, and the centre too.", "The shares of the highest filled and the lowest empty state are means over any states that are degenerate with them. Those within 0.3 eV can differ, since a flatter band nearby can outweigh that state.", "The rest of the states lies in shells that aren't named, such as most elements' outer s, or in no orbital, as between the atoms.", "These states are calculated without spin–orbit coupling, which would split Pb 6p, Sb 5p and Tl 6p.", "The remaining notes are on the crystal's structure and ground state.", "Without spin–orbit coupling, the gap in r²SCAN+rVV10 of a compound of Pb, Bi or Po can be far wider than the real one, as it is in PbTe and Bi₂Te₃."], "structure": {"cell": {"a": 7.259, "b": 12.113, "c": 7.503, "beta": 107.32}, "sites": [["Tl", "2a", 0, 0, 0], ["Tl", "4g", 0, 0.322, 0], ["Pb", "4h", 0, 0.1646, 0.5], ["Sb", "2d", 0, 0.5, 0.5], ["S", "4i", 0.2894, 0, 0.7289], ["S", "8j", 0.211, 0.354, 0.7026]], "relaxed_in": "r²SCAN+rVV10", "starting_structure": "a calculated one from the Alexandria database"}, "values": {"filled_shells": {"Tl 6s": {"electrons_per_atom": 1.8, "centre_eV": -4.43, "lower_mark_eV": -6.2, "upper_mark_eV": -0.8}, "Tl 6p": {"electrons_per_atom": 1.0, "centre_eV": null, "lower_mark_eV": null, "upper_mark_eV": -1.0}, "Pb 6s": {"electrons_per_atom": 1.9, "centre_eV": -6.83, "lower_mark_eV": -9.3, "upper_mark_eV": -0.8}, "Pb 6p": {"electrons_per_atom": 1.5, "centre_eV": null, "lower_mark_eV": null, "upper_mark_eV": -1.6}, "Sb 5s": {"electrons_per_atom": 1.4, "centre_eV": -10.45, "lower_mark_eV": -14.3, "upper_mark_eV": -7.0}, "Sb 5p": {"electrons_per_atom": 2.4, "centre_eV": null, "lower_mark_eV": null, "upper_mark_eV": -3.3}, "S 3p": {"electrons_per_atom": 4.6, "centre_eV": -2.49, "lower_mark_eV": -5.8, "upper_mark_eV": -0.7}}, "shares_within_0.3_eV_of_the_valence_band_top_percent": {"S 3p": 72, "Pb 6s": 13, "Tl 6s": 8, "Tl 6p": 3, "Pb 6p": 1, "the rest": 3}, "shares_within_0.3_eV_of_the_conduction_band_bottom_percent": {"S 3p": 55, "Sb 5s": 23, "Tl 6p": 13, "Pb 6p": 2, "Tl 6s": 2, "the rest": 4}, "shares_of_the_highest_filled_state_percent": {"S 3p": 78, "Pb 6s": 13, "Tl 6s": 5, "Tl 6p": 2, "the rest": 2}, "shares_of_the_lowest_empty_state_percent": {"S 3p": 53, "Sb 5s": 25, "Tl 6p": 16, "Pb 6p": 3, "Pb 6s": 1, "the rest": 3}}, "ground_state": {"method": "r²SCAN+rVV10", "program": "our DFT code", "energy_above_hull_meV_per_atom": 32, "magnetic_order": "none"}, "notes_on_the_results": {"notes": ["Part of Tl 6p lies far down, among the s bands, which pull its lower mark down to −13.0 eV, and can pull its centre too, which comes out at −4.73 eV, so neither is given as a value.", "Part of Pb 6p lies far down, among the s bands, which pull its lower mark down to −12.6 eV, and can pull its centre too, which comes out at −4.01 eV, so neither is given as a value.", "Part of Sb 5p lies far down, among the s bands, which pull its lower mark down to −12.9 eV, and can pull its centre too, which comes out at −6.29 eV, so neither is given as a value."]}, "run_times": {"this_property": ["Our DFT code, r²SCAN+rVV10 single point with density of states (12 atoms, 100 k-points, 648-point k-mesh for the density of states): 33 s on 16 vCPUs (Intel Xeon)."]}}